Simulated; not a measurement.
{"film": "amorphous In–Ga–Zn oxide (In:Ga:Zn = 2:3:1)", "defect": "an oxygen vacancy", "method": "Plane-wave PAW DFT in VASP 6.6.1, with the potentials In_d, Ga_d_GW, Zn, O and H, at 450 eV, in a periodic amorphous cell of about 72 metal atoms, made self-consistent at the one k-point (¼, ¼, ¼). Each run begins with a rough one in PBEsol, which in a charged cell gives a BRMIX warning, as it starts from neutral atoms. Every run is a single point at a structure that r²SCAN relaxed in our DFT code, in a cell that a learned potential had quenched. A defect's structure is a minimum from a search about one site. It needn't be the lowest there, nor its charge the stable one. The cell has one defect for about 100 O, and a uniform background cancels any charge. Its O are matched to the perfect film's by the least movement, which also names any vacant site, and a distance from the defect is from the nearest of that site and its H. r²SCAN and LAK are meta-GGAs, and HSE06 is a screened hybrid. A hyperfine coupling, as ESR or ENDOR sees it, is between the cell's one unpaired electron and a nucleus, with the atoms at rest, scalar relativity and no spin–orbit coupling. It has an isotropic (Fermi contact) part and a dipolar one, and its principal values include both. The core's polarisation is included for O, and left out for the metals. The nuclear g-factors are 5.586 for ¹H, −0.758 for ¹⁷O, 1.231 for ¹¹⁵In, 1.344 for ⁶⁹Ga and 0.350 for ⁶⁷Zn, from PySCF's table. An atom's spin is that within its own sphere, so the atoms' spins add up to less than one, and H's small sphere holds only about 37% of a neutral H atom's. The spread is the share of the atoms over which the spin lies, by the participation ratio of their spins' sizes. The pattern's standard deviation is that in field of all the ESR lines together, resolved splittings included, from the couplings of all the cell's In, Ga and H, taken as those isotopes, over all directions, at a g of 2 and in a much greater field. It isn't one line's width, and where one nucleus gives most of it, ESR may see separate lines. In, Ga and Zn count as bonded to O within 2.65, 2.35 and 2.5 Å, and to H within 2.45, 2.2 and 2.25, and H to O within 1.3.", "film's_making": "The film is modelled by 8 cubic, periodic and stoichiometric cells of 174 atoms, with no surface and no hydrogen of their own. A learned potential cooled each from a melt, at 10 K/ps from 1,900 to 700 K, at no pressure. r²SCAN relaxed the cells to zero pressure, though a cube keeps a shear stress of about 1 GPa, and aged them: it put a vacancy (neutral, and +2) or a proton at each O, or a hydride beside each metal atom, relaxed, undid that and relaxed again, and kept any form that was over 0.04 eV lower with no O–O or metal–metal bond. A wider search can still find lower ones. A sputtered or ALD film isn't made so, and its structure may differ.", "known_errors": "Such a form is almost never the stable one, and many sites have none. Of about 2,100, 99% lay over the mean of the two neighbouring charges in HSE06, and a neutral H atom by 1.7 to 3.2 eV. In eight small radicals in r²SCAN, each element's largest principal values were on average within 3% of those of PySCF with all electrons. In another, whose spin lies in a p orbital of O, r²SCAN's isotropic part there was 50% too large, and HSE06's 4%. At a Zn with spin in its d shell, the core's term that is left out can exceed the isotropic coupling. In six defects' cells in r²SCAN, four k-points moved the largest isotropic coupling by at most 3%, though in three the gap closed, so a larger cell, which wasn't tried, might not hold the electron so. LAK's and HSE06's values are at r²SCAN's structure, and would differ at their own. No second code has repeated a film.", "lab_check": "Against the largest principal values at ten nuclei, of interstitial Zn in ZnSe, H in CaF₂, muonium in MgO and the radicals ZnH, GaO and InO, HSE06's median miss was 5%, with eight within 30%, which passes our bars of 15% and three quarters. r²SCAN's was 5%, and LAK's 6%. But the only Ga and In among them, in GaO and InO, were 46 and 68% too small in HSE06, 30 and 44% in r²SCAN, and 10 and 12% in LAK. We found no measured coupling of a vacancy, or in a film.", "series": "Hyperfine couplings: oxygen vacancies in amorphous In–Ga–Zn oxide (In:Ga:Zn = 2:3:1)", "cell": {"name": "cell 2, site 117", "atoms_with_no_defect": "In24 Ga36 Zn12 O102", "side_Å": 12.98, "film's_density_g/cm³": 5.81}, "charge": "+1", "metals_about_the_vacant_site_in_the_perfect_film": "InGa2", "atoms_within_4_Å_of_the_defect_or_described_below,_by_their_numbers_in_this_cell,_xyz_in_Å": "the vacant site: 0.00 0.00 0.00; Ga 29: 0.13 -1.48 -0.96; Ga 45: -1.19 -0.01 1.62; In 7: -1.17 1.25 -1.55; O 129: 0.45 0.07 2.46; O 85: -2.42 0.58 0.24; O 123: -1.33 -0.78 -1.99; O 102: 1.78 0.84 -2.03; O 79: -0.15 2.75 -0.64; O 96: -0.49 -3.07 -0.28; O 107: -1.69 -1.76 1.99; O 114: 1.63 -1.99 -1.85; O 135: 2.90 -1.09 0.84; Ga 41: 2.08 -0.92 2.52; Zn 60: -3.30 -0.74 -1.28; In 20: 1.66 2.91 -1.78; Ga 55: 3.09 -2.09 -0.70; O 104: -2.04 0.82 3.18; O 106: -0.48 1.46 -3.63; O 92: 1.42 -2.67 2.59; In 13: -0.36 -3.57 1.76; Ga 50: -4.08 1.46 0.67", "about_this_form": ["The perfect film here is a lower form of the cell, to which the search for this defect led."], "electrons": "one more than O²⁻, OH⁻, H⁻ and H₂ need", "spin's_spread": {"r²SCAN": 0.041, "LAK": 0.041, "HSE06": 0.036}, "atom_with_the_most_spin_in_its_sphere": {"r²SCAN": "Ga 29", "LAK": "Ga 29", "HSE06": "Ga 29"}, "nuclei,_which_are_any_H_and_the_atoms_with_the_most_spin_or_contact_density": [{"nucleus": "⁶⁹Ga of atom 29", "neighbours": "O at 1.81, 1.84 and 1.91 Å; nearest metal Ga at 3.04 Å", "from_the_defect_Å": 1.77, "in_the_perfect_film": "O at 1.81, 1.83, 1.84 and 1.90 Å; nearest metal In at 2.97 Å", "moved_from_there_Å": 0.15, "spin_in_s,_p_and_d": {"r²SCAN": "0.099 0.097 0.006", "LAK": "0.101 0.097 0.005", "HSE06": "0.103 0.100 0.008"}, "isotropic_coupling_MHz": {"r²SCAN": 1926, "LAK": 1976, "HSE06": 1968}, "principal_values_MHz": {"r²SCAN": [1861, 1864, 2052], "LAK": [1907, 1910, 2112], "HSE06": [1901, 1904, 2100]}}, {"nucleus": "¹⁷O of atom 123", "neighbours_(and_how_many_O_each_metal_has)": "Ga at 1.91 Å (3 O), Zn at 1.99 Å (4 O), In at 2.09 Å (5 O), Zn at 2.10 Å (5 O)", "from_the_defect_Å": 2.51, "in_the_perfect_film": "Ga at 1.90 Å (4 O), Zn at 1.94 Å (4 O), Zn at 2.04 Å (4 O), In at 2.15 Å (6 O)", "moved_from_there_Å": 0.16, "spin_in_s,_p_and_d": {"r²SCAN": "0.009 0.064 0.000", "LAK": "0.009 0.068 0.000", "HSE06": "0.011 0.063 0.000"}, "isotropic_coupling_MHz": {"r²SCAN": -87, "LAK": -88, "HSE06": -94}, "principal_values_MHz": {"r²SCAN": [-74, -74, -114], "LAK": [-75, -75, -113], "HSE06": [-80, -80, -121]}}, {"nucleus": "¹⁷O of atom 96", "neighbours_(and_how_many_O_each_metal_has)": "Ga at 1.84 Å (3 O), Ga at 1.87 Å (5 O), In at 2.10 Å (6 O)", "from_the_defect_Å": 3.12, "in_the_perfect_film": "Ga at 1.83 Å (4 O), Ga at 1.86 Å (5 O), In at 2.10 Å (6 O)", "moved_from_there_Å": 0.05, "spin_in_s,_p_and_d": {"r²SCAN": "0.005 0.039 0.000", "LAK": "0.005 0.042 0.000", "HSE06": "0.006 0.038 0.000"}, "isotropic_coupling_MHz": {"r²SCAN": -47.3, "LAK": -47.7, "HSE06": -47.6}, "principal_values_MHz": {"r²SCAN": [-38.9, -39.3, -63.7], "LAK": [-39.5, -39.8, -63.9], "HSE06": [-39.2, -39.8, -63.8]}}, {"nucleus": "⁶⁹Ga of atom 45", "neighbours": "O at 1.84, 1.86, 1.94 and 1.96 Å; nearest metal In at 2.99 Å", "from_the_defect_Å": 2.01, "in_the_perfect_film": "O at 1.85, 1.88, 1.88, 2.02 and 2.22 Å; nearest metal In at 3.02 Å", "moved_from_there_Å": 0.21, "spin_in_s,_p_and_d": {"r²SCAN": "0.010 0.016 0.008", "LAK": "0.009 0.013 0.009", "HSE06": "0.010 0.017 0.009"}, "isotropic_coupling_MHz": {"r²SCAN": 200, "LAK": 172, "HSE06": 187}, "principal_values_MHz": {"r²SCAN": [184, 188, 227], "LAK": [155, 159, 202], "HSE06": [171, 175, 216]}}, {"nucleus": "¹¹⁵In of atom 7", "neighbours": "O at 2.03, 2.07, 2.09, 2.21 and 2.28 Å; nearest metal Zn at 2.93 Å", "from_the_defect_Å": 2.31, "in_the_perfect_film": "O at 2.06, 2.12, 2.15, 2.19, 2.25 and 2.29 Å; nearest metal Zn at 2.85 Å", "moved_from_there_Å": 0.15, "spin_in_s,_p_and_d": {"r²SCAN": "0.004 0.001 0.003", "LAK": "0.003 0.000 0.003", "HSE06": "0.005 0.002 0.003"}, "isotropic_coupling_MHz": {"r²SCAN": 123, "LAK": 84, "HSE06": 146}, "principal_values_MHz": {"r²SCAN": [118, 118, 134], "LAK": [78, 79, 96], "HSE06": [139, 139, 159]}}, {"nucleus": "⁶⁹Ga of atom 50", "neighbours": "O at 1.84, 1.85, 1.89 and 1.92 Å; nearest metal Zn at 3.03 Å", "from_the_defect_Å": 4.39, "in_the_perfect_film": "O at 1.85, 1.85, 1.87 and 1.89 Å; nearest metal Ga at 3.02 Å", "moved_from_there_Å": 0.09, "spin_in_s,_p_and_d": {"r²SCAN": "0.004 0.003 0.001", "LAK": "0.004 0.003 0.001", "HSE06": "0.004 0.003 0.001"}, "isotropic_coupling_MHz": {"r²SCAN": 85.4, "LAK": 76.9, "HSE06": 75.0}, "principal_values_MHz": {"r²SCAN": [82.8, 83.1, 90.3], "LAK": [74.2, 74.4, 82.1], "HSE06": [72.4, 72.6, 80.0]}}], "ESR_pattern's_standard_deviation_mT": {"whole": {"r²SCAN": 79.3, "LAK": 80.4, "HSE06": 81.0}, "without_the_nucleus_that_adds_most": {"r²SCAN": 19.1, "LAK": 14.6, "HSE06": 19.3}}, "run_times": ["r²SCAN single point with spin, and hyperfine couplings, in VASP (173 atoms): 1,974 s on 16 vCPUs (AMD EPYC).", "LAK single point with spin, and hyperfine couplings, in VASP (173 atoms): 1,749 s on 16 vCPUs (Intel Xeon).", "HSE06 single point with spin, and hyperfine couplings, in VASP (173 atoms): 4,269 s on 32 vCPUs (Intel Xeon)."]}